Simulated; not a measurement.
{"formula": "ZnS", "space_group": "P6_3mc", "property": "Seebeck coefficient against doping and temperature", "of": {"carriers": "holes"}, "method": {"name": "Boltzmann equation at a constant relaxation time, on HSE06's bands with spin–orbit coupling, as our own script fitted them to its levels and r²SCAN's", "program": "The DFT code and BoltzTraP2 26.3.1", "known_error": "In our only tests with gaps over 1 eV in r²SCAN, on three oxides and TiCoSb, whose gaps reach 2.2 eV, it fell short of all 14 measured coefficients, typically by a third. Our checks add no k-points between the lines that a note describes, so a value can occasionally be off by several times what they show, above all where many bands cross near an edge, as in a supercell."}, "notes": ["Each mass is that of one parabolic band with as many holes and the same conductivity or Seebeck coefficient.", "The values without an axis are for grains of all orientations side by side.", "While one sign of carrier conducts, the coefficient depends on how the relaxation time changes with energy, and not on its length. The second set of values has scattering in proportion to the density of states, which in doped crystals missed measurements by more, nearly always falling short, and sometimes had the wrong sign.", "The highest power factor is sought among the dopings of 10¹⁷ to 10²¹ per cm³ that give the coefficient the carriers' own sign, and leave the Fermi level within 0.5 eV of the gap.", "Doping only moves the Fermi level in the static crystal's bands, which is crude at 10²¹ per cm³. Phonon drag and polarons are left out, and whether the crystal can be so doped or so heated isn't calculated.", "The remaining notes are on the crystal's structure and ground state.", "The gap in r²SCAN is typically 20 to 30% too narrow, by our tests."], "values": {"net_doping_per_cm3": [1e+18, 1e+19, 1e+20, 1e+21], "seebeck_coefficient_microvolt_per_K": {"300 K": [544, 348, 172, 65], "600 K": [660, 463, 272, null], "900 K": [723, 525, 330, 153]}, "seebeck_coefficient_with_scattering_by_density_of_states_microvolt_per_K": {"300 K": [472, 276, 106, 44], "600 K": [584, 387, 202, null], "900 K": [653, 455, 264, null]}, "seebeck_coefficient_by_axis_microvolt_per_K": {"a": {"300 K": [548, 352, 178, 66], "600 K": [667, 469, 278, 118], "900 K": [729, 531, 336, 158]}, "c": {"300 K": [null, null, null, null], "600 K": [null, null, null, null], "900 K": [null, null, null, null]}}, "conductivity_over_relaxation_time_1e18_per_ohm_m_s": {"300 K": [0.024, 0.24, 2.2, null], "600 K": [0.021, 0.21, 2.0, null], "900 K": [null, null, null, null]}, "conductivity_over_relaxation_time_by_axis_1e18_per_ohm_m_s": {"a": {"300 K": [0.025, 0.25, 2.4, 23], "600 K": [0.023, 0.23, 2.3, 23], "900 K": [0.023, 0.23, 2.3, 23]}, "c": {"300 K": [null, null, null, null], "600 K": [null, null, null, null], "900 K": [null, null, null, null]}}, "fermi_level_below_the_valence_band_top_eV": {"300 K": [-0.09, -0.03, 0.04, 0.2], "600 K": [-0.26, -0.14, -0.01, 0.18], "900 K": [-0.44, -0.26, -0.08, 0.16]}, "conductivity_mass_in_electron_masses": {"300 K": [1.2, 1.2, 1.3, null], "600 K": [1.3, 1.3, 1.4, null], "900 K": [null, null, null, null]}, "seebeck_mass_in_electron_masses": {"300 K": [1.5, 1.5, 1.6, 2.2], "600 K": [1.8, 1.8, 1.9, null], "900 K": [2.0, 2.0, 2.0, 2.1]}, "highest_power_factor_over_relaxation_time_1e10_W_per_m_K2_s": {"300 K": null, "600 K": null, "900 K": null}, "doping_at_that_power_factor_per_cm3": {"300 K": null, "600 K": null, "900 K": null}, "seebeck_coefficient_at_that_power_factor_microvolt_per_K": {"300 K": null, "600 K": null, "900 K": null}, "with_a_coefficient_of_at_least_100_microvolt_per_K": {"highest_power_factor_over_relaxation_time_1e10_W_per_m_K2_s": {"300 K": null}, "doping_at_that_power_factor_per_cm3": {"300 K": null}, "seebeck_coefficient_at_that_power_factor_microvolt_per_K": {"300 K": null}}, "gap_of_these_bands_eV": 3.37}, "structure": {"cell": {"a": 3.81, "c": 24.913}, "sites": [["Zn", "2a", 0, 0, 0], ["Zn", "2b", "1/3", "2/3", 0.1249], ["Zn", "2b", "1/3", "2/3", 0.3751], ["Zn", "2b", "1/3", "2/3", 0.75], ["S", "2a", 0, 0, 0.0937], ["S", "2b", "1/3", "2/3", 0.2186], ["S", "2b", "1/3", "2/3", 0.4688], ["S", "2b", "1/3", "2/3", 0.8438]], "relaxed_in": "r²SCAN", "starting_structure": "a measured one from the Crystallography Open Database"}, "ground_state": {"method": "r²SCAN", "program": "dft", "energy_above_hull_meV_per_atom": 0, "magnetic_order": "none"}, "notes_on_the_results": {"notes": ["The bands are r²SCAN's, corrected by a fit to HSE06's own levels at 35 k-points. Near the edges the fit misses a point that is left out of it by about 3 meV, on average.", "The bands have a gap of 3.37 eV, against a gap of 2.70 eV in r²SCAN with spin–orbit coupling.", "The sums count the calculated bands' states within 1.2 eV of the band edges, with BoltzTraP2's limit on the Fermi function's argument (fd._FD_XMAX) set to 60. For the second set, our script finds the mean squared velocity at each energy in bins of 0.005 meV, on up to eight randomly shifted k-meshes.", "BoltzTraP2 interpolated the bands from 122 k-points that symmetry leaves distinct, and misses further points near the edges by about 3 meV. The crystal's lattice planes lie up to 24.9 Å apart, so each k-point near a band edge was put on a line of 16 across the zone, at right angles to those planes. As a check, the sums were repeated with lines of half as many, and with a Fourier series that is smoother from one line to the next, each time with other random shifts. That changes the given tables of Seebeck coefficients and conductivities by 5% or less, with a coefficient's size taken as at least 86 μV/K and at most 500. Any that it changes by over 5%, or doesn't give, is null, as is an axis's coefficient wherever its conductivity is. So is any mass or power factor that rests on one, or itself changes by over 10%, or whose best doping isn't settled."]}, "run_times": {"this_property": ["r²SCAN+SOC single point with band energies, 5 runs (16 atoms, 36 k-points): from 12 s (bands at 5 k-points) to 3.4 min (bands at 82 k-points) on 16 vCPUs, summing to 4.8 min.", "Gaussian-process model of a hybrid's correction to the bands, 3 runs: 1 to 2 s each on 4 vCPUs (AMD EPYC), summing to 4 s.", "HSE06+SOC single point with band energies, 4 runs (16 atoms, 25 k-points, light settings): from 1.9 min (bands at 6 k-points) to 2.4 min (bands at 9 k-points) on 32 vCPUs (AMD EPYC), summing to 8.7 min.", "BoltzTraP2, band interpolation and Boltzmann transport, 3 runs (16 atoms, 48 bands): from 50 s (74 irreducible k-points) to 2.2 min (122 irreducible k-points) on 4 vCPUs (AMD EPYC), summing to 4.8 min.", "Together these used 6.3 vCPU-hours."]}}